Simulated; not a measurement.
{"reaction": "RhI3 + H2 → RhHI2 + HI", "what": "Exchange of I in rhodium triiodide with H2, in the gas", "about": "Each species is calculated as one uncharged molecule in vacuum, in its lowest form found, whatever its form in a real solid, liquid or vapour. Molecules are chosen to fill series, and some have never been made.", "series": ["Exchange of I in MI3 with H2, in the gas", "Exchange of X in RhX3 with H2, in the gas", "Exchange of I in RhI3 with a co-reactant, in the gas"], "method": {"program": "The DFT code, in Gaussian basis sets, with all electrons and scalar relativity (X2C).", "structures": "Shapes, conformers and spins were searched with the learned potential OrbMol-v2. The lowest few of each spin were then relaxed in PBE0-D3(BJ), which also gave the harmonic vibrations. That used x2c-TZVPPall on C and H, and the energies' basis on other atoms.", "energies": "Single points on those structures, each with a search for lower electronic states, in x2c-TZVPPall (quadruple zeta from K on) with added diffuse functions, and with no counterpoise correction. Open shells are unrestricted, and so is a singlet where that lowers it. Each species has the spin that is lowest in ωB97M-V, which is the main method. ωB97M(2) is a double hybrid. Its second-order term can fail badly for a partly filled d shell, above all in the first row.", "CCSD(T)": "On restricted Hartree–Fock orbitals, in x2c-TZVPPall, plus MP2's change on going to x2c-QZVPPall with added diffuse functions. Hf to Hg instead have cc-pwCVTZ-PP and cc-pwCVQZ-PP, with core potentials. The valence is correlated, with any shells just under it, and the rest is frozen. It isn't extrapolated to a complete basis.", "thermal_terms": "An ideal gas at 1 bar, of rigid rotors with PBE0-D3(BJ)'s unscaled harmonic vibrations. The entropy of modes under about 100 cm⁻¹ is damped by Grimme's formula. Only one conformer counts, so entropies and free energies of floppy molecules are rough. All the methods share these terms, and the spin–orbit shift.", "charges_and_bond_orders": "Intrinsic charges and spin populations come from the DFT code's own form of intrinsic atomic orbitals, and bond orders are Wiberg–Mayer indices in similar orbitals.", "spin_orbit_coupling": "Its shift is that of self-consistent two-component PBE0, in a triple-zeta basis with spin–orbit core potentials on heavy atoms. A light degenerate radical has its first-order lowering instead, and a free F, Cl or Br atom has its hydride's shift plus that lowering (an atom's from the DFT code's built-in PBE atom)."}, "check_against_measurements": "This reaction counts as unchecked, as the check had too few cases like it. On 30 measured exchange enthalpies (nearly all the mean, per ligand, of replacing all of a centre's halides, methyls or hydrides with HF or water), ωB97M-V is off by a mean of 5 kJ/mol (11%), and passes the marks that were set beforehand.", "check_of_the_search": "Of 139 random reactions that were searched again, with 2.5 times the effort and other random starts, 0 of 263 species and 2 of 32 saddles came out over 4 kJ/mol lower. The largest fall in a barrier was 41 kJ/mol (13%). The reaction enthalpies moved by a mean of 0.1 kJ/mol (0.04%). That leaves out 1 whose repeat hadn't ended.", "doubts": ["Some of these results are doubtful; see the notes after them."], "products_less_reactants": {"enthalpy_at_298_K_kJ_per_mol": {"ωB97M-V": 38.6, "PBE0-D3(BJ)": 51.3, "r²SCAN-D4": 63.4, "ωB97M(2)": 63.5, "CCSD(T)": 49.0}, "agreement": "The 5 values agree on its sign. They span 25 kJ/mol, or 65% of ωB97M-V's.", "its_parts_kJ_per_mol": {"ωB97M-V electronic energy": 35.8, "spin–orbit shift": 2.1, "PBE0-D3(BJ) zero-point energy": 5.2, "heating to 298 K": -4.4}, "PBE0-D3(BJ)_entropy_at_298_K_J_per_mol_K": 40, "ωB97M-V_Gibbs_energy_at_1_bar_kJ_per_mol": {"298 K": 27, "500 K": 17, "700 K": 8}, "D3(BJ)_dispersion's_part_of_PBE0's_value_kJ_per_mol": 8.1}, "barrier": {"path": "One step, in the reactant's spin, in which one molecule of the co-reactant binds to the centre, and passes a hydrogen to the leaving ligand's donor atom. No other mechanism was searched, and one may be faster. Oxidative addition followed by reductive elimination, a common path on a centre with d electrons to spare, wasn't searched.", "no_result": "In 48 tries the learned potential OrbMol-v2 found no saddle point that joins these reactants and products. That doesn't show that there is none."}, "species": [{"species": "RhI3", "name": "rhodium triiodide", "formula": "I3Rh", "spin": "singlet", "spins_tried": ["singlet", "triplet", "quintet"], "electronic_energies_of_other_low_spins_over_this_one_kJ_per_mol": {"triplet": {"ωB97M-V": 32.4, "PBE0-D3(BJ)": 11.5, "r²SCAN-D4": 0.3, "ωB97M(2)": 37.9}, "quintet": {"ωB97M-V": 56.3, "PBE0-D3(BJ)": 27.5, "r²SCAN-D4": 8.3, "ωB97M(2)": 59.8}}, "starts_relaxed": {"by the learned potential": 54, "by DFT, until clearly higher": 15}, "in_PBE0-D3(BJ)": {"bonds_to_the_centre": [{"ligand": "I", "count": 3, "distances_Å": {"Rh–I": 2.46}, "bond_order": 0.93, "relaxed_force_constant_N_per_m": 204, "ligand's_intrinsic_charge_e": -0.11}], "angles_degrees": {"I–Rh–I": [102]}, "centre's_charge_e": {"intrinsic": 0.32, "Bader": 0.25}, "dipole_moment_D": 1.09, "highest_filled_level_eV": -7.19, "orbital_gap_eV": 2.91, "zero_point_energy_kJ_per_mol": 5.4, "entropy_at_298_K_J_per_mol_K": 381, "strongest_harmonic_infrared_bands_[cm⁻¹,km/mol]": [[226, 2], [256, 15]], "atoms_Å": "Rh 0.000 0.000 0.000; I 0.325 -2.290 -0.839; I -2.269 0.502 -0.807; I 1.379 1.299 -1.570"}}, {"species": "H2", "name": "hydrogen", "formula": "H2", "smiles": "[H][H]", "spin": "singlet"}, {"species": "RhHI2", "name": "hydridodiiodorhodium", "formula": "HI2Rh", "spin": "singlet", "spins_tried": ["singlet", "triplet", "quintet"], "electronic_energies_of_other_low_spins_over_this_one_kJ_per_mol": {"triplet": {"ωB97M-V": 20.7, "PBE0-D3(BJ)": 4.2, "r²SCAN-D4": -5.6, "ωB97M(2)": 24.2}}, "starts_relaxed": {"by the learned potential": 42, "by DFT, until clearly higher": 15}, "in_PBE0-D3(BJ)": {"bonds_to_the_centre": [{"ligand": "H", "count": 1, "distances_Å": {"Rh–H": 1.497}, "bond_order": 0.83, "relaxed_force_constant_N_per_m": 312, "ligand's_intrinsic_charge_e": 0.02}, {"ligand": "I", "count": 2, "distances_Å": {"Rh–I": 2.458}, "bond_order": 0.94, "relaxed_force_constant_N_per_m": 208, "ligand's_intrinsic_charge_e": -0.15}], "angles_degrees": {"H–Rh–I": [89], "I–Rh–I": [101]}, "centre's_charge_e": {"intrinsic": 0.27, "Bader": 0.22}, "dipole_moment_D": 2.08, "highest_filled_level_eV": -6.95, "orbital_gap_eV": 2.89, "zero_point_energy_kJ_per_mol": 22.9, "entropy_at_298_K_J_per_mol_K": 345, "strongest_harmonic_infrared_bands_[cm⁻¹,km/mol]": [[240, 4], [256, 6], [465, 11], [2306, 13]], "atoms_Å": "Rh 0.000 0.000 0.000; H 0.472 0.138 -1.414; I 2.002 -1.343 0.479; I -1.576 -1.729 -0.755"}}, {"species": "HI", "name": "hydrogen iodide", "formula": "HI", "smiles": "I", "spin": "singlet"}], "notes_on_the_results": {"doubts": ["The methods disagree on the spin of RhHI2: the triplet is lower in r²SCAN-D4. Every value is for the singlet."]}, "run_times": ["search over shapes, conformers and spins, with the learned potential OrbMol-v2, 4 runs (2 to 4 atoms): 10 to 30 s each on 4 vCPUs (AMD EPYC).", "PBE0-D3(BJ) relaxations and vibrations, in the DFT code, 4 runs (2 to 4 atoms): 3 to 13,596 s each on 4 vCPUs (AMD EPYC).", "single points in four functionals, with PBE0's charges and bond orders, in the DFT code, 7 runs (2 to 4 atoms): 8 to 969 s each on 4 vCPUs (AMD EPYC).", "PBE0 single points without and with spin–orbit coupling, in the DFT code, 4 runs (2 to 4 atoms): 3 to 63 s each on 4 vCPUs (AMD EPYC).", "CCSD(T) in a triple-zeta basis, and MP2 in a quadruple-zeta one, in the DFT code (4 atoms): 165 s on 16 vCPUs (AMD EPYC).", "CCSD(T) in a triple-zeta basis, and MP2 in a quadruple-zeta one, in the DFT code, 2 runs (2 atoms): 3 s each on 4 vCPUs (AMD EPYC).", "CCSD(T) in a triple-zeta basis, and MP2 in a quadruple-zeta one, in the DFT code (4 atoms): 65 s on 8 vCPUs (AMD EPYC).", "search for the saddle point, with the learned potential OrbMol-v2 (6 atoms): 155 s on 4 vCPUs (AMD EPYC)."]}